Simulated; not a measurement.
{"formula": "BaRuO3", "space_group": "Pm-3m", "property": "magnetic ground state among collinear orders", "method": {"name": "r²SCAN", "program": "dft", "known_error": "On oxides and halides that come out as metals without a U in our tests, it told rightly whether a magnet has a net moment or is an antiferromagnet in 25 of 44, and gave moments to 32 of 38 that have no magnetic order. Its competing phases and elements may have used any of our builds. Put on one zero, their energies agreed within 0.13 meV per atom in nine of ten, but about one magnetic run in fifty ended in another state."}, "notes": ["The moments are spins alone, and a site's is that within a sphere whose radius is about 0.4 of its atom's shortest bond. That holds only a third to three quarters of a 4d or 5d ion's spin.", "Without a U, r²SCAN can turn an insulating oxide or halide with moments into a metal.", "r²SCAN can give a metal moments that are too large, or that the real one lacks, and can choose the wrong order."], "caution": "Some of these results are doubtful; see the notes after them.", "structure": {"cell": {"a": 4.02}, "sites": [["Ba", "1a", 0, 0, 0], ["Ru", "1b", 0.5, 0.5, 0.5], ["O", "3c", 0, 0.5, 0.5]], "relaxed_in": "r²SCAN", "starting_structure": "a calculated one from the Open Quantum Materials Database"}, "values": {"magnetic_order": "ferromagnetic", "kind_of_order_is_decided_in_this_method": true, "net_moment_μB_per_formula_unit": 2.24, "magnetisation_T": 0.4, "site_moments_μB": {"Ru": 1.26, "O": 0.19}, "spin_polarisation_at_fermi_level_percent": -58, "list_of_orders": [{"order": "parallel spins", "energy_meV_per_magnetic_atom": 0}, {"order": "spins opposed in 1/6 of the Ru–Ru pairs at 4.02 Å and 1/3 at 5.68 Å", "energy_meV_per_magnetic_atom": 23}, {"order": "spins opposed in half of the Ru–Ru pairs at 4.02 Å and half at 5.68 Å", "energy_meV_per_magnetic_atom": 67}, {"order": "spins opposed in 1/3 of the Ru–Ru pairs at 4.02 Å and half at 5.68 Å", "energy_meV_per_magnetic_atom": 67}, {"order": "spins opposed in all of the Ru–Ru pairs at 4.02 Å and none at 5.68 Å (0.7 μB on Ru)", "energy_meV_per_magnetic_atom": 251}]}, "measured": ["Measured: saturation moment per atom 0.16 μB (3C cubic perovskite)."], "ground_state": {"method": "r²SCAN", "program": "dft", "energy_above_hull_meV_per_atom": 32}, "notes_on_the_results": {"notes": ["By their coarse meshes of k-points, the list's energies can be several meV off.", "The polarisation is averaged over about 0.1 eV, and is negative since it favours the minority spin.", "The crystal's relaxation began in space group Pnma with 20 atoms in the primitive cell, and ended within 0.03 Å of the higher symmetry of space group Pm-3m.", "The crystal lies 32 meV per atom above another structure of this formula, one from the Materials Project in space group P6_3/mmc.", "The pairs that O bridges at over 140° are Ru–O–Ru at 4.02 Å (180°).", "This is the lowest state found from 13 collinear starts. The list's distances and energies, per Ru, are from rougher runs with fewer k-points, on the structure relaxed from parallel spins. With the two compared states relaxed and with the full k-points, the best other state lies 18.7 meV per Ru higher. The best other state turns over less often than the simplest orders do, as with two layers up and two down, or unevenly, as with one spin in four. Against parallel spins, the lowest of the simplest lies at +84 meV per Ru with the full k-points. The list leaves out further states, from +87 up.", "The ground state leaves out spin–orbit coupling, which is strong on Ru, and can change or remove the moments, and with them the order and any gap."]}}